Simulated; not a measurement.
{"material": "PbZr₀.₂₅Ti₀.₇₅O₃/Ba₀.₅Ca₀.₅Hf₀.₇₅Ti₀.₂₅O₃ on PbZr₀.₂₅Ti₀.₇₅O₃(001)", "family": "junctions of perovskite oxides", "design": {"substrate": "PbZr0.25Ti0.75O3", "face": "001", "first": "PbZr0.25Ti0.75O3", "second": "Ba0.5Ca0.5Hf0.75Ti0.25O3"}, "junction": "PbZr₀.₂₅Ti₀.₇₅O₃/Ba₀.₅Ca₀.₅Hf₀.₇₅Ti₀.₂₅O₃ on PbZr₀.₂₅Ti₀.₇₅O₃(001)", "structure": "perovskite", "substrate": "PbZr₀.₂₅Ti₀.₇₅O₃", "face": "(001)", "method": {"program": "dft", "version": "0.2.0 for most permittivities and relaxations of superlattices", "settings": "PAW at 520 eV. Each layer is relaxed in r²SCAN as a strained bulk crystal. Its band edges are those of a dielectric-dependent hybrid, which is PBE0 with its share of exact exchange set once to the inverse of the layer's electronic permittivity in r²SCAN. r²SCAN adds the shifts from a finer k-mesh and from spin–orbit coupling. The potentials at the atoms of an r²SCAN superlattice line up the two layers, whose middles are held while the interfaces relax, and the barriers are the mean of its two interfaces'."}, "check_against_measurements": {"summary": "The barrier for holes was compared with five measured junctions (Schafranek et al., 2011; Treske et al., 2015; Baniecki et al., 2017; Kim et al., 2019; Hoffmann et al., 2026), which are too few for a verdict. Two of the five are photoemission values that their authors think 0.3 and 0.4 eV too small, and two more junctions were left out since laboratories disagree. Its mean error was 0.58 eV in a value, more than the measured values' mean size of 0.34 eV, and 0.43 eV in a change between two junctions, which beats predicting no change (0.73 eV) only through one of the five. Two barriers calculated as 1.1 eV were measured as 0.16 and 0.30 eV, and one calculated as −0.54 eV as 0.15 eV. HSE06, which hadn't been chosen beforehand, did better on the same five, with 0.37 eV in a value and 0.16 eV in a change. The barrier for electrons did worse than predicting no change, with a mean error of 1.2 eV on six junctions, whose values were derived from valence offsets and gaps, or from tunnelling fits that their authors call underestimates (Kim et al., 2017 and 2019; Cho et al., 2021). Alloys and the gaps are unchecked.", "properties": {"barrier for holes": {"bar": "missed, with too few cases, an error in a change of 0.43 eV, against a bar of 0.35 and 0.73 for predicting no change, and an error in a value of 0.58 eV, against a bar of 0.17", "least_change_taken_as_resolved": "0.75 eV"}}, "failed": {"barrier for electrons": "an error in a change of 0.83 eV, against a bar of 0.13 and 0.27 for predicting no change"}}, "warnings": "An alloy is one small ordered cell, the interfaces are undoped, and the atoms don't vibrate. Whether a layer could be grown, or would relax its strain, separate or take another structure, is untested. Each bulk layer keeps a centre of inversion, so a ferroelectric is calculated unpolarised. The superlattice's free planes can polarise. In five junctions with a titanate, barring their moves in the plane changed the r²SCAN line-up by up to 0.05 eV. Relaxed in the DFT code's r²SCAN, eleven alloys' lattice constants lay from 0.1% below to 0.8% above the interpolated ones, so an alloy's strains can be out by that much. Two B cations in equal amounts are in rock-salt order, whose gap may be far from a random alloy's. The layers share an AO plane at one interface and a BO₂ plane at the other, and the barriers are the mean of the two. Those planes leave no charge even where the cations' valences differ, so any electron gas is left out.", "definitions": "The barrier for electrons is the second layer's conduction edge less the first's, and that for holes is the first's valence edge less the second's. Of the four methods, the last is the result, and the only one that the check against measurements speaks of. The substrate only sets the lattice in the plane. Strain is positive under tension, against a lattice that in an alloy is interpolated linearly between calculated ones.", "barriers_from_the_first_layer_into_the_second_eV": {"r²SCAN": {"electrons": 0.563, "holes": 0.771}, "HSE06": {"electrons": 0.566, "holes": 1.088}, "dielectric-dependent hybrid": {"electrons": 0.834, "holes": 1.391}, "that hybrid with spin–orbit coupling": {"electrons": 0.859, "holes": 1.349}}, "calculated_alignment": "straddling (type I)", "layers": [{"material": "PbZr₀.₂₅Ti₀.₇₅O₃", "is_an_ordered_model_of_an_alloy": true, "strains_along_the_cell_vectors_in_the_plane_percent": [0.0, 0.0], "principal_strains_in_the_plane_percent": [0.0, 0.0], "strain_along_the_growth_percent": 0.37, "mean_bonds_A": {"Zr–O": 2.084, "Ti–O": 1.981}, "mean_B_O_B_angles_degrees": {"in the plane": 167.5, "across the plane": 170.8}, "electronic_permittivity_r2scan": 7.14, "share_of_exact_exchange": 0.14, "orbitals_of_the_edges_r2scan": {"valence": {"O 2p": 0.749, "Pb 6s": 0.247}, "conduction": {"Ti 3d": 0.998}}, "gap_eV": {"r²SCAN": 1.803, "HSE06": 2.63, "dielectric-dependent hybrid": 2.506, "that hybrid with spin–orbit coupling": 2.483}, "structure_before_relaxing_A": {"symbols": ["O", "O", "O", "O", "O", "O", "O", "O", "O", "O", "O", "O", "Zr", "Ti", "Ti", "Ti", "Pb", "Pb", "Pb", "Pb"], "cell": [[5.635, 0.0, 0.0], [0.0, 5.635, 0.0], [0.0, 0.0, 7.969]], "positions": [[1.267875, 1.549625, -0.199227], [4.085375, 1.267875, 0.199227], [1.549625, 4.367125, -0.199227], [4.367125, 4.085375, 0.199227], [0.281747, 0.0, 1.99225], [2.535753, 2.8175, 1.99225], [1.267875, 1.549625, 4.183727], [4.085375, 1.267875, 3.785273], [1.549625, 4.367125, 4.183727], [4.367125, 4.085375, 3.785273], [-0.281747, 0.0, 5.97675], [3.099247, 2.8175, 5.97675], [0.0, 0.0, 0.0], [2.8175, 2.8175, 0.0], [0.0, 0.0, 3.9845], [2.8175, 2.8175, 3.9845], [2.8175, 0.0, 1.99225], [0.0, 2.8175, 1.99225], [2.8175, 0.0, 5.97675], [0.0, 2.8175, 5.97675]]}, "structure_after_relaxing_A": {"symbols": ["O", "O", "O", "O", "O", "O", "O", "O", "O", "O", "O", "O", "Zr", "Ti", "Ti", "Ti", "Pb", "Pb", "Pb", "Pb"], "cell": [[5.635, 0.0, 0.0], [0.0, 5.635, 0.0], [-0.005647, -0.02672, 7.998631]], "positions": [[1.227212, 1.653596, 7.960246], [3.95964, 1.238278, 0.138458], [1.669714, 4.370003, 7.860174], [4.402141, 3.954684, 0.038385], [0.132931, -0.096371, 2.074205], [2.683451, 2.900189, 2.020672], [1.449394, 1.354858, 4.030354], [4.260106, 1.435398, 3.860047], [1.369247, 4.172882, 4.138584], [4.179959, 4.253422, 3.968278], [5.496423, 0.069651, 5.924426], [2.945902, 2.708091, 5.977959], [0.0, -0.0, -0.0], [2.8175, 2.8175, -0.0], [-0.002823, -0.01336, 3.999316], [2.814677, 2.80414, 3.999316], [2.809326, -0.035371, 2.075032], [0.025863, 2.818951, 2.056388], [2.820027, 0.008652, 5.923599], [-0.03151, 2.789329, 5.942244]]}}, {"material": "Ba₀.₅Ca₀.₅Hf₀.₇₅Ti₀.₂₅O₃", "is_an_ordered_model_of_an_alloy": true, "strains_along_the_cell_vectors_in_the_plane_percent": [-1.35, -1.35], "principal_strains_in_the_plane_percent": [-1.35, -1.35], "strain_along_the_growth_percent": 1.73, "mean_bonds_A": {"Hf–O": 2.074, "Ti–O": 1.98}, "mean_B_O_B_angles_degrees": {"in the plane": 159.1, "across the plane": 159.9}, "electronic_permittivity_r2scan": 4.58, "share_of_exact_exchange": 0.219, "orbitals_of_the_edges_r2scan": {"valence": {"O 2p": 0.969, "Hf 4f": 0.006, "Ba 5p": 0.019}, "conduction": {"O 2p": 0.027, "Hf 5d": 0.221, "Ti 3d": 0.747}}, "gap_eV": {"r²SCAN": 3.137, "HSE06": 4.283, "dielectric-dependent hybrid": 4.73, "that hybrid with spin–orbit coupling": 4.691}, "structure_before_relaxing_A": {"symbols": ["O", "O", "O", "O", "O", "O", "O", "O", "O", "O", "O", "O", "Hf", "Hf", "Hf", "Ti", "Ba", "Ca", "Ba", "Ca"], "cell": [[5.635, 0.0, 0.0], [0.0, 5.635, 0.0], [0.0, 0.0, 8.14405]], "positions": [[1.267875, 1.549625, -0.203601], [4.085375, 1.267875, 0.203601], [1.549625, 4.367125, -0.203601], [4.367125, 4.085375, 0.203601], [0.28175, 0.0, 2.036012], [2.53575, 2.8175, 2.036012], [1.267875, 1.549625, 4.275626], [4.085375, 1.267875, 3.868424], [1.549625, 4.367125, 4.275626], [4.367125, 4.085375, 3.868424], [-0.28175, 0.0, 6.108037], [3.09925, 2.8175, 6.108037], [0.0, 0.0, 0.0], [2.8175, 2.8175, 0.0], [0.0, 0.0, 4.072025], [2.8175, 2.8175, 4.072025], [2.8175, 0.0, 2.036012], [0.0, 2.8175, 2.036012], [2.8175, 0.0, 6.108037], [0.0, 2.8175, 6.108037]]}, "structure_after_relaxing_A": {"symbols": ["O", "O", "O", "O", "O", "O", "O", "O", "O", "O", "O", "O", "Hf", "Hf", "Hf", "Ti", "Ba", "Ca", "Ba", "Ca"], "cell": [[5.635, 0.0, 0.0], [0.0, 5.635, 0.0], [-0.025019, 0.019875, 8.217564]], "positions": [[1.082439, 1.731037, 7.815506], [3.952982, 1.136871, -0.023183], [1.656999, 4.518004, 8.240747], [4.527542, 3.923838, 0.402058], [0.144979, 0.356466, 2.065133], [2.509461, 2.65757, 2.113652], [1.271896, 1.61592, 4.418923], [4.08791, 1.376483, 4.13045], [1.522071, 4.278392, 4.087114], [4.338085, 4.038955, 3.798641], [5.465003, -0.336591, 6.152431], [3.100521, 2.997305, 6.103912], [0.0, -0.0, 0.0], [2.8175, 2.8175, 0.0], [-0.012509, 0.009938, 4.108782], [2.804991, 2.827438, 4.108782], [2.868504, -0.045729, 2.102421], [0.083222, 2.764966, 2.171612], [2.741477, 0.065604, 6.115143], [-0.108241, 2.889909, 6.045953]]}}], "superlattice": {"thicknesses_A": {"Ba₀.₅Ca₀.₅Hf₀.₇₅Ti₀.₂₅O₃": 22.6, "PbZr₀.₂₅Ti₀.₇₅O₃": 26.0}, "atoms_held": [1, 3, 6, 8, 11, 14, 17, 20, 23, 26, 29, 31, 34, 36, 39, 42, 45, 48, 51, 53, 56, 59, 63, 66, 70, 73, 76, 79, 82, 85, 89, 92, 95, 98, 102, 105, 108, 111, 115, 118], "structure_before_relaxing_A": {"symbols": ["O", "O", "O", "O", "O", "O", "O", "O", "O", "O", "O", "O", "O", "O", "O", "O", "O", "O", "O", "O", "O", "O", "O", "O", "O", "O", "O", "O", "O", "O", "O", "O", "O", "Hf", "Hf", "Hf", "Hf", "Hf", "Hf", "Hf", "Hf", "Ti", "Ti", "Ti", "Ba", "Ba", "Ba", "Ca", "Ca", "Ca", "Ba", "Ba", "Ca", "Ca", "Ca", "O", "O", "O", "O", "O", "O", "O", "O", "O", "O", "O", "O", "O", "O", "O", "O", "O", "O", "O", "O", "O", "O", "O", "O", "O", "O", "O", "O", "O", "O", "O", "O", "O", "O", "O", "O", "O", "O", "O", "Zr", "Zr", "Zr", "Ti", "Ti", "Ti", "Ti", "Ti", "Ti", "Ti", "Ti", "Ti", "Ti", "Pb", "Pb", "Pb", "Pb", "Pb", "Pb", "Pb", "Pb", "Pb", "Pb", "Pb", "Pb", "Pb"], "cell": [[5.635, 0.0, 0.0], [0.0, 5.635, 0.0], [-0.087155, -0.032184, 48.593852]], "positions": [[1.020303, 1.678978, 48.191794], [1.082439, 1.731037, 7.815506], [1.05742, 1.750912, 16.03307], [3.927963, 1.156746, 8.194381], [3.902944, 1.176621, 16.411945], [1.682018, 4.498129, 0.023183], [1.656999, 4.518004, 8.240747], [1.63198, 4.537879, 16.458311], [4.502523, 3.943713, 8.619622], [4.477504, 3.963588, 16.837186], [0.144979, 0.356466, 2.065133], [0.11996, 0.376341, 10.282697], [0.094941, 0.396216, 18.500261], [2.509461, 2.65757, 2.113652], [2.484442, 2.677445, 10.331216], [2.459423, 2.69732, 18.54878], [1.271896, 1.61592, 4.418923], [1.246877, 1.635795, 12.636487], [1.221858, 1.65567, 20.854051], [4.08791, 1.376483, 4.13045], [4.062891, 1.396358, 12.348014], [4.037872, 1.416233, 20.565578], [1.522071, 4.278392, 4.087114], [1.497052, 4.298267, 12.304678], [1.472033, 4.318142, 20.522242], [4.338085, 4.038955, 3.798641], [4.313066, 4.05883, 12.016205], [4.288047, 4.078705, 20.233769], [5.465003, 5.298409, 6.152431], [5.439984, 5.318284, 14.369995], [3.100521, 2.997305, 6.103912], [3.075502, 3.01718, 14.321476], [3.050483, 3.037055, 22.53904], [-0.0, -0.0, -0.0], [5.609981, 0.019875, 8.217564], [5.584962, 0.03975, 16.435128], [2.792481, 2.837375, 8.217564], [2.767462, 2.85725, 16.435128], [5.622491, 0.009938, 4.108782], [5.597472, 0.029813, 12.326346], [5.572453, 0.049688, 20.54391], [2.804991, 2.827438, 4.108782], [2.779972, 2.847313, 12.326346], [2.754953, 2.867188, 20.54391], [2.868504, 5.589271, 2.102421], [2.843485, 5.609146, 10.319985], [2.818466, -0.005979, 18.537549], [0.083222, 2.764966, 2.171612], [0.058203, 2.784841, 10.389176], [0.033184, 2.804716, 18.60674], [2.741477, 0.065604, 6.115143], [2.716458, 0.085479, 14.332707], [5.526759, 2.889909, 6.045953], [5.50174, 2.909784, 14.263517], [5.476721, 2.929659, 22.481081], [1.162645, 1.728292, 24.559574], [1.156998, 1.701572, 32.558205], [1.151351, 1.674852, 40.556836], [3.889426, 1.286254, 24.736417], [3.883779, 1.259534, 32.735048], [3.878132, 1.232814, 40.733679], [3.95964, 1.238278, 0.138458], [1.605147, 4.444699, 24.459502], [1.5995, 4.417979, 32.458133], [1.593853, 4.391259, 40.456764], [4.331927, 4.00266, 24.636344], [4.32628, 3.97594, 32.634975], [4.320633, 3.94922, 40.633606], [4.402141, 3.954684, 0.038385], [0.062717, 5.586605, 26.672164], [0.05707, 5.559885, 34.670795], [0.051423, 5.533165, 42.669426], [2.613237, 2.948165, 26.618631], [2.60759, 2.921445, 34.617262], [2.601943, 2.894725, 42.615893], [1.37918, 1.402834, 28.628313], [1.373533, 1.376114, 36.626944], [1.367886, 1.349394, 44.625575], [4.189892, 1.483374, 28.458006], [4.184245, 1.456654, 36.456637], [4.178598, 1.429934, 44.455268], [1.299033, 4.220858, 28.736543], [1.293386, 4.194138, 36.735174], [1.287739, 4.167418, 44.733805], [4.109745, 4.301398, 28.566237], [4.104098, 4.274678, 36.564868], [4.098451, 4.247958, 44.563499], [5.431856, 0.144347, 22.523754], [5.426209, 0.117627, 30.522385], [5.420562, 0.090907, 38.521016], [5.414915, 0.064187, 46.519647], [2.875688, 2.756067, 30.575918], [2.870041, 2.729347, 38.574549], [2.864394, 2.702627, 46.57318], [5.564786, 0.047976, 24.597959], [5.559139, 0.021256, 32.59659], [5.553492, -0.005464, 40.595221], [2.747286, 2.865476, 24.597959], [2.741639, 2.838756, 32.59659], [2.735992, 2.812036, 40.595221], [2.8175, 2.8175, -0.0], [5.561963, 0.034616, 28.597275], [5.556316, 0.007896, 36.595906], [5.550669, -0.018824, 44.594537], [2.744463, 2.852116, 28.597275], [2.738816, 2.825396, 36.595906], [2.733169, 2.798676, 44.594537], [2.739112, 0.012605, 26.672991], [2.733465, -0.014115, 34.671622], [2.727818, 5.594165, 42.670253], [-0.044351, 2.866927, 26.654347], [-0.049998, 2.840207, 34.652978], [-0.055645, 2.813487, 42.651609], [2.75546, 0.083348, 22.522927], [2.749813, 0.056628, 30.521558], [2.744166, 0.029908, 38.520189], [2.738519, 0.003188, 46.51882], [5.533276, 2.837305, 30.540203], [5.527629, 2.810585, 38.538834], [5.521982, 2.783865, 46.537465]]}, "structure_after_relaxing_A": {"symbols": ["O", "O", "O", "O", "O", "O", "O", "O", "O", "O", "O", "O", "O", "O", "O", "O", "O", "O", "O", "O", "O", "O", "O", "O", "O", "O", "O", "O", "O", "O", "O", "O", "O", "Hf", "Hf", "Hf", "Hf", "Hf", "Hf", "Hf", "Hf", "Ti", "Ti", "Ti", "Ba", "Ba", "Ba", "Ca", "Ca", "Ca", "Ba", "Ba", "Ca", "Ca", "Ca", "O", "O", "O", "O", "O", "O", "O", "O", "O", "O", "O", "O", "O", "O", "O", "O", "O", "O", "O", "O", "O", "O", "O", "O", "O", "O", "O", "O", "O", "O", "O", "O", "O", "O", "O", "O", "O", "O", "O", "Zr", "Zr", "Zr", "Ti", "Ti", "Ti", "Ti", "Ti", "Ti", "Ti", "Ti", "Ti", "Ti", "Pb", "Pb", "Pb", "Pb", "Pb", "Pb", "Pb", "Pb", "Pb", "Pb", "Pb", "Pb", "Pb"], "cell": [[5.635, 0.0, 0.0], [0.0, 5.635, 0.0], [-0.087155, -0.032184, 48.593852]], "positions": [[1.166966, 1.582451, 48.579772], [1.082439, 1.731037, 7.815506], [1.052388, 1.749471, 16.031395], [3.927963, 1.156746, 8.194381], [3.898669, 1.176155, 16.426041], [1.524369, 4.275722, 0.088901], [1.656999, 4.518004, 8.240747], [1.628251, 4.535085, 16.448534], [4.502523, 3.943713, 8.619622], [4.470831, 3.960062, 16.83122], [0.063056, 0.305766, 2.0784], [0.11996, 0.376341, 10.282697], [0.102757, 0.381203, 18.497114], [2.61427, 2.687309, 2.073944], [2.484442, 2.677445, 10.331216], [2.437466, 2.71497, 18.555518], [1.271, 1.61431, 4.370478], [1.246877, 1.635795, 12.636487], [1.197711, 1.669284, 20.858626], [4.059737, 1.339983, 4.156803], [4.062891, 1.396358, 12.348014], [3.98148, 1.359063, 20.531484], [1.538213, 4.273887, 4.060311], [1.497052, 4.298267, 12.304678], [1.494711, 4.327998, 20.607279], [4.355106, 4.010534, 3.818688], [4.313066, 4.05883, 12.016205], [4.320815, 4.024329, 20.207884], [5.475032, 5.289557, 6.153476], [5.439984, 5.318284, 14.369995], [3.093343, 2.998612, 6.095753], [3.075502, 3.01718, 14.321476], [3.074649, 2.919508, 22.54755], [0.023781, 0.007115, 0.019366], [5.609981, 0.019875, 8.217564], [5.581019, 0.034813, 16.437462], [2.792481, 2.837375, 8.217564], [2.761382, 2.855761, 16.429045], [5.623771, 0.011758, 4.106871], [5.597472, 0.029813, 12.326346], [5.589521, 0.066829, 20.550255], [2.851466, 2.846074, 4.132319], [2.779972, 2.847313, 12.326346], [2.780498, 2.877018, 20.519643], [2.848087, 5.616597, 2.065724], [2.843485, 5.609146, 10.319985], [2.814679, -0.018249, 18.552326], [0.18801, 2.766396, 2.035449], [0.058203, 2.784841, 10.389176], [0.025203, 2.79272, 18.595275], [2.736091, 0.06999, 6.112249], [2.716458, 0.085479, 14.332707], [5.551217, 2.891381, 6.010665], [5.50174, 2.909784, 14.263517], [5.575131, 3.024681, 22.535037], [1.161981, 1.678591, 24.197186], [1.156998, 1.701572, 32.558205], [1.130124, 1.661087, 40.54359], [3.863882, 1.234449, 24.617903], [3.883779, 1.259534, 32.735048], [3.840585, 1.207317, 40.652485], [3.987051, 1.287483, -0.00872], [1.545043, 4.35015, 24.444302], [1.5995, 4.417979, 32.458133], [1.527709, 4.332418, 40.513583], [4.34683, 3.952436, 24.701574], [4.32628, 3.97594, 32.634975], [4.271623, 3.966405, 40.611581], [4.344627, 4.00563, 0.36439], [0.04758, 5.549417, 26.63958], [0.05707, 5.559885, 34.670795], [-0.177412, 5.678758, 42.689084], [2.590762, 2.702783, 26.605232], [2.60759, 2.921445, 34.617262], [2.587378, 2.731785, 42.629683], [1.344528, 1.341549, 28.669627], [1.373533, 1.376114, 36.626944], [1.18979, 1.415748, 44.68475], [4.142443, 1.329733, 28.482478], [4.184245, 1.456654, 36.456637], [3.992413, 1.360149, 44.622326], [1.324417, 4.160772, 28.664428], [1.293386, 4.194138, 36.735174], [1.248899, 4.208981, 44.620645], [4.165803, 4.138685, 28.489991], [4.104098, 4.274678, 36.564868], [4.078699, 4.217197, 44.562756], [5.296172, -0.242821, 22.545719], [5.406002, -0.069331, 30.509183], [5.420562, 0.090907, 38.521016], [5.370289, -0.072234, 46.561013], [2.893944, 2.703853, 30.575092], [2.870041, 2.729347, 38.574549], [2.657571, 2.801889, 46.59605], [5.577832, 0.103025, 24.563729], [5.559139, 0.021256, 32.59659], [5.584072, 2.2e-05, 40.599896], [2.796582, 2.954588, 24.451462], [2.741639, 2.838756, 32.59659], [2.785218, 2.827156, 40.575308], [2.87402, 2.829664, 0.154525], [5.581145, 0.15507, 28.586819], [5.556316, 0.007896, 36.595906], [5.665905, -0.016472, 44.622398], [2.731472, 2.975912, 28.548845], [2.738816, 2.825396, 36.595906], [2.874342, 2.894235, 44.635994], [2.792371, 0.298344, 26.657855], [2.733465, -0.014115, 34.671622], [2.922648, 5.799481, 42.670419], [-0.040409, 3.064888, 26.646584], [-0.049998, 2.840207, 34.652978], [0.178916, 2.801914, 42.658385], [2.742237, 0.253366, 22.593449], [2.772497, 0.235957, 30.540374], [2.744166, 0.029908, 38.520189], [2.905845, 0.216516, 46.517333], [5.494546, 3.013196, 30.545044], [5.527629, 2.810585, 38.538834], [5.869974, 2.828646, 46.613089]]}}, "run_times": ["r²SCAN relaxation of a strained layer in the DFT code, 4 runs (20 atoms): 48 to 125 s each on 16 vCPUs (AMD EPYC, Intel Xeon).", "r²SCAN bands and permittivity of a strained layer in the DFT code, 2 runs (20 atoms): 107 to 165 s each on 16 vCPUs (AMD EPYC, Intel Xeon).", "r²SCAN, HSE06, dielectric-dependent hybrid and spin–orbit levels of a strained layer in the DFT code, 2 runs (20 atoms): 292 to 310 s each on 16 vCPUs (Intel Xeon).", "r²SCAN relaxation of the superlattice (120 atoms): 363 s on 16 vCPUs (AMD EPYC)."]}